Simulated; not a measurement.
{"formula": "SrTiN2", "space_group": "P4/nmm", "property": "point defect", "of": {"defect": "Ti on Sr's site"}, "method": {"name": "HSE06 supercell at one k-point, with the atoms held where r²SCAN left them after a search in PBEsol, and corrected for its size", "program": "VASP 6.6.1, with our DFT code for the band gap and the permittivities, and pydefect 0.10.1 for the correction", "known_error": "This sort of defect wasn't checked systematically, but donors' levels deeper than 0.1 eV were 0.3 eV from measured ones on average, and anion vacancies' 0.5 eV."}, "notes": ["Charges from +2 to 0 were calculated, in a supercell of 64 atoms whose images lie 10.9 Å apart. There, at one mean-value k-point, away from Γ, VASP relaxed twelve defect structures with PBEsol, and then, with r²SCAN, the best at each charge that the defect held. A relaxation stops, often at its first step in the second functional, once it is predicted to gain under 4 meV more in the first or 8 meV in the second, and that gain is counted. One that runs out of steps may have up to 50 meV left. The size correction (after Kumagai and Oba) uses a static permittivity of 19 to 28 by axis.", "VASP then ran HSE06 on four of the defect's structures and on the perfect cell, with the atoms held. Those are the states that were stable in r²SCAN or might become so, with any other spin that lay lowest in PBEsol but that neither of the two could hold, and the hybrid hasn't tested any other charge. The valence-band top is the perfect cell's highest level, moved by r²SCAN's step from its k-point to the true top, and the gap of 2.0 eV is HSE06's by our DFT code.", "Where Ti has a partly filled d or f shell, its levels are less sure, since its structures and spins come from semilocal functionals, and a hybrid too can misplace such a shell.", "Each charge's spin was chosen at a k-point that splits degenerate levels, and in PBEsol unless another came close there, so a higher one may be the true one. Only the nearest neighbours are listed, so longer bonds may be left out.", "The remaining notes are on the crystal's structure and ground state.", "The gap in r²SCAN is typically 20 to 30% too narrow, by our tests."], "caution": "Some of these results are doubtful; see the notes after them.", "structure": {"origin_choice": 2, "cell": {"a": 3.879, "c": 7.706}, "sites": [["Sr", "2c", 0.25, 0.25, 0.3382], ["Ti", "2c", 0.25, 0.25, 0.9133], ["N", "2a", 0.75, 0.25, 0], ["N", "2c", 0.25, 0.25, 0.6765]], "relaxed_in": "r²SCAN", "starting_structure": "a calculated one from the Materials Project"}, "values": {"host_band_gap_eV": 1.96, "stable_charges": [2, 1, 0], "further_charges_may_be_stable": true, "transition_levels": [{"charges": "+2/+1", "above_valence_band_eV": 1.32, "below_conduction_band_eV": 0.64}, {"charges": "+1/0", "above_valence_band_eV": null, "below_conduction_band_eV": null}]}, "ground_state": {"method": "r²SCAN", "program": "our DFT code", "energy_above_hull_meV_per_atom": 0, "magnetic_order": "none"}, "notes_on_the_results": {"notes": ["As the Fermi level rises through the gap, the defect's charge goes from +2 to +1, then 0. (+2/+1) lies 1.32 eV above the valence-band top and 0.64 eV below the conduction-band bottom. (+1/0) isn't settled: at a charge of 0, a further electron may well be held like the one before it, but this method can't show by how much. It isn't known whether the defect can turn negative.", "Counting from the valence-band top, the study from r²SCAN's energies, in the same gap, has (+2/+1) at 1.61 eV; (+1/0) not settled.", "At a charge of +2, it has 4 N at 1.94 to 2.20 Å, where Sr had 5 N at 2.61 to 2.75 Å (of which 1 N is now 3.33 Å away), and lies 0.6 Å off the site. At a charge of +1, with one unpaired electron and 81% of the atoms' spin on one Ti, it has 3 N at 1.99 to 2.05 Å, where Sr had 5 N at 2.61 to 2.75 Å (of which 2 N are now 3.34 Å away), and lies 0.7 Å off the site.", "These further numbers aren't settled. By HSE06's own states, at +2, +1 and 0, (+1/0) lies 0.40 eV inside the conduction band. The energy of so spread an electron depends on the cell. At its one k-point, the perfect crystal's lowest empty level lies 0.72 eV above the conduction-band bottom, and the electron gains up to 0.14 eV by exchange with itself."]}, "run_times": {"this_property": ["Our DFT code, r²SCAN single point (8 atoms, 72 k-points): 4 s on 4 vCPUs (AMD EPYC).", "Our DFT code, HSE06 single point with band energies (8 atoms, 128 k-points, bands at 4 k-points): 36 s on 16 vCPUs (Intel Xeon).", "Our DFT code, r²SCAN single point with band energies (8 atoms, 216 k-points, bands at 4 k-points): 6 s on 4 vCPUs (Intel Xeon 6975P-C).", "Our DFT code, r²SCAN DFPT Γ-point phonons, permittivity and Born charges with their ground state (8 atoms, 192 k-points, further k-points of its own for the field's response): 53 s on 4 vCPUs (Intel Xeon 6975P-C).", "pydefect, finite-size charge corrections, 14 runs: 2 to 4 s each on 4 vCPUs, summing to 36 s.", "Its runs, timed or not, include those on the perfect crystal, and the semilocal search for the defect's structures."]}}